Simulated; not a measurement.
{"formula": "Cu6Zn8Si", "space_group": "R-3", "property": "relaxed structure and formation energy", "method": {"name": "r²SCAN", "program": "dft", "known_error": "On alloys and other crystals with few anions or none in our tests, it missed measured formation enthalpies by 0.05 eV per atom and volumes by 1.5% on average. Its competing phases and elements may have used any of our builds. Put on one zero, their energies agreed within 0.13 meV per atom in nine of ten, but about one magnetic run in fifty ended in another state."}, "notes": ["A learned potential took the relaxation's first steps, and DFT finished it. No distortion of lower symmetry was looked for, except any that an order of spins or orbitals brings, so the crystal may be unstable against one.", "The hull is built from a list of measured and predicted phases of these elements, in the same method. Most of those were relaxed by a learned potential and then loosely by DFT, which in a few left the potential's cell as it was.", "In our tests the cohesive energies of 22 transition metals missed by 0.4 eV per atom on average, and a compound carries its elements' errors in proportion.", "The states at the Fermi level are averaged over about 0.1 eV.", "A label such as Zn1 counts that element's sites, in the structure's order.", "The formation energy is relative to fcc Cu, hcp Zn and diamond Si.", "Our list of phases has no other structure of this formula, so none was compared."], "values": {"formation_energy_eV_per_atom": -0.045, "energy_above_hull_meV_per_atom": 70, "cohesive_energy_eV_per_atom": 2.7, "band_gap_eV": 0.0, "states_at_fermi_level_per_eV_per_atom": 0.25, "unenhanced_sommerfeld_coefficient_mJ_per_K2_per_mol_of_atoms": 0.58, "density_g_per_cm3": 7.38, "volume_Å3_per_atom": 13.98, "magnetic_order": "none", "dimensions_of_bonding": 3, "is_polar": false, "nearest_neighbours_Å": {"Cu–Si": 2.37, "Cu–Zn": 2.44}, "neighbours": {"Cu": "1 Si at 2.37 Å, 7 Zn at 2.44 to 2.60 Å and 3 Cu (2 at 2.65 and 1 at 2.78 Å)", "Zn1": "6 Cu (3 at 2.44 and 3 at 2.45 Å) and 6 Zn (3 at 2.91 and 3 at 2.97 Å)", "Zn2": "5 Cu at 2.48 to 2.60 Å, 5 Zn at 2.66 to 2.97 Å and 1 Si at 3.00 Å", "Si": "6 Cu at 2.37 Å and 6 Zn at 3.00 Å"}, "lowest_mixture_of_other_formulas": [{"formula": "Cu5Zn8", "space_group": "I-43m", "share_of_atoms": 0.867, "formation_energy_eV_per_atom": -0.126, "structure_is_from": "the Materials Project"}, {"formula": "Cu4Si", "space_group": "P2_13", "share_of_atoms": 0.083, "formation_energy_eV_per_atom": -0.081, "structure_is_from": "our own calculations"}, {"formula": "Si", "share_of_atoms": 0.05}], "energy_above_that_mixture_meV_per_atom": 70}, "structure": {"cell": {"a": 6.968, "c": 14.961}, "sites": [["Cu", "18f", 0.0012, 0.3265, 0.0453], ["Zn", "6c", 0, 0, 0.3309], ["Zn", "18f", 0.0019, 0.3426, 0.8775], ["Si", "3a", 0, 0, 0]], "relaxed_in": "r²SCAN", "before_relaxation": {"source": "a calculated one from the Alexandria database", "space_group": "R-3", "cell": {"a": 7.054, "c": 15.26}, "sites": [["Cu", "18f", 0.0006, 0.3253, 0.0451], ["Zn", "6c", 0, 0, 0.3321], ["Zn", "18f", 0.0016, 0.3441, 0.8775], ["Si", "3a", 0, 0, 0]]}}, "notes_on_the_results": {"notes": ["No lower state came from starting with parallel spins."]}, "run_times": {"relaxation_and_ground_state": ["The learned potential PET-MAD, first guess at the structure, which DFT may not use (15 atoms): 16 s on 4 vCPUs (AMD EPYC).", "r²SCAN single point, 2 runs (15 atoms): 14 s (50 k-points, spin-polarised) and 14 s (162 k-points, light settings) on 4 vCPUs (Intel Xeon).", "r²SCAN single point, 3 runs (15 atoms): from 11 s to 12 s (both of those: 162 k-points, spin-polarised, light settings) on 16 vCPUs, summing to 35 s.", "r²SCAN relaxation, 2 runs (15 atoms): 19 s (484 k-points, 4 steps) and 29 s (162 k-points, 5 steps) on 16 vCPUs.", "r²SCAN single point with band energies (15 atoms, 6×6×6 k-mesh, bands at 172 k-points): 13 s on 16 vCPUs (AMD EPYC).", "Together these used 29 vCPU-minutes."]}}